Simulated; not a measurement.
{"formula": "Cs2Ca2InCl7", "space_group": "I4/mmm", "property": "refractive index and optical absorption", "method": {"name": "r²SCAN+rVV10 by independent particles, moved to HSE06's gap, without excitons, local fields, phonons or spin–orbit coupling", "program": "dft", "known_error": "In our tests on 54 crystals with direct gaps over 1.2 eV, it missed the refractive index measured below the gap by 3% on average, while Abbe numbers were about a quarter too high, and absorption near the edge was often only half the measured."}, "notes": ["The onsets rest on HSE06's gap, which is too narrow in such halides, and leave out excitons, which lower a real edge and so take back part of that error. In our tests on five, that gap lay from 1.5 eV under the measured edge of absorption to 0.3 above it.", "Coordinates of k are in the reciprocal axes of the conventional cell.", "The remaining notes are on the crystal's structure and ground state.", "The gap of a halide in r²SCAN+rVV10 is typically 25 to 35% too narrow, by our tests."], "structure": {"cell": {"a": 5.318, "c": 27.539}, "sites": [["Cs", "4e", 0, 0, 0.1815], ["Ca", "4e", 0, 0, 0.403], ["In", "2a", 0, 0, 0], ["Cl", "2b", 0, 0, 0.5], ["Cl", "4e", 0, 0, 0.3053], ["Cl", "8g", 0, 0.5, 0.0919]], "relaxed_in": "r²SCAN+rVV10", "starting_structure": "a calculated one from the Alexandria database"}, "values": {"refractive_index_at_long_wavelengths": 1.72, "electronic_permittivity": 2.94, "refractive_index_at_589_nm": 1.75, "birefringence_at_long_wavelengths": 0.004, "birefringence_at_589_nm": 0.003, "abbe_number": 31, "onset_of_direct_absorption_at_1_per_μm_eV": 5.37, "onset_above_band_gap_eV": 0.09, "onset_of_direct_absorption_at_10_per_μm_eV": 5.51, "direct_absorption_at_589_nm_per_μm": 0, "efficiency_of_an_ideal_solar_cell_0.5_μm_thick_by_direct_absorption_percent": 0.0}, "ground_state": {"method": "r²SCAN+rVV10", "program": "dft", "energy_above_hull_meV_per_atom": 58, "magnetic_order": "none"}, "notes_on_the_results": {"notes": ["Every transition is moved up by 0.66 eV, which makes the least direct gap 5.37 eV, as in HSE06. The band gap in HSE06 is 5.29 eV, and without phonons nothing is absorbed between the two.", "The transition across r²SCAN+rVV10's least direct gap, at the zone-boundary point k = (0.5, 0, 0.5), is allowed: its Kane energy 2|p|²/m is 2.54 eV, as a mean over polarisations (3.8 across c and 0.00 along c).", "Some polarisation reaches 1 per μm at 5.37 eV, and at 5.52 eV all of them do, a spread of 0.15 eV. By axis, it is first reached at 5.37 eV across c and 5.52 eV along c.", "Up to 12 eV, the mean ε₂, smoothed by 0.1 eV, has peaks of 3.3 at 6.1 eV, 3.2 at 7.6 eV, 2.8 at 9.4 eV and 3.2 at 10.3 eV."]}, "run_times": {"this_property": ["HSE06 single point with band energies (12 atoms, 25 k-points, bands at 5 k-points): 18 s on 16 vCPUs (Intel Xeon).", "r²SCAN+rVV10 single point with independent-particle optics (12 atoms, 49 k-points, 128 bands, k·p interpolation between the k-points): 49 s on 4 vCPUs (Intel Xeon).", "r²SCAN+rVV10 single point with independent-particle optics (12 atoms, 49 k-points, 1 k-point for the optics, 47 empty bands): 30 s on 4 vCPUs (Intel Xeon).", "Together these used 10 vCPU-minutes."]}}